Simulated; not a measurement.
{"material": "Nb₃Ga on 4H-SiC(0001)", "family": "contacts to silicon carbide", "design": {"semiconductor": "4H-SiC", "face": "(0001)", "contact": "Nb3Ga"}, "name": "Nb₃Ga on 4H-SiC(0001)", "semiconductor": "4H-SiC", "semiconductor_face": "(0001)", "contact": "Nb3Ga", "contact_structure": "relaxed from COD 1522559", "contact_space_group": "Pm-3n", "spin": "none, so any magnetic order is left out", "terminating_element": null, "segregated_element": null, "method": "Periodic cells of alternating semiconductor and contact, each with two interfaces and its own orientation of the contact, which takes the strain. The learned potential PET-MAD chose each cell's endings and arrangement. Our DFT code then relaxed all but the semiconductor's middle in r²SCAN (PAW, 480 eV). A barrier joins r²SCAN's Fermi level to the bulk's HSE06 band edges through the electrostatic potential in that middle, with spin–orbit coupling in the valence edge. It is the named face's, and the interface energy is the mean of that face's and the opposite one's. The interface energy is against the bulk semiconductor and the strained contact, whose strain energy is the learned potential's, at the chemical potentials given, which are in the middle of any range that is left free, and against the pure element for any added atoms. That with no reservoir has each cell at the potentials that favour it least, of those that the two crystals allow. A relaxation has settled once its forces are under 0.12 eV/Å and the next step promises under 0.03 eV, or once they are under 0.35 eV/Å and two steps have gained under 0.03 eV.", "check_against_measurements": {"summary": "This method failed its comparison with measurements on such contacts. Against 8 published barriers of cleanly laid or reacted contacts on bare 6H-SiC, it was 0.39 eV off (root mean square), and 0.18 eV too high on average. Seven more, on oxygen-covered 3C-SiC, were 0.71 eV too low. Over all 15, the difference between two contacts was 0.51 eV off, which is worse than the 0.41 eV of predicting none, and had the right sign in only 12 of 23 pairs that differ by 0.2 eV or more. Most compounds, and interface energies, are unchecked. The calculated gaps are 0.11 to 0.14 eV under the measured ones in Hara's thesis (Kyoto University). So these values are this method's, and aren't known to be a real contact's.", "properties": {}}, "notes": ["with one cell, the barrier is that of the arrangement found, and another search could give a different one", "on this polar face the barrier is rough, as the potential's slope in the semiconductor's middle is followed in a straight line to the face", "every interface is clean and at 0 K; the search lets the outer 3 to 4 Å of each crystal mix, which for a reactive metal can take up most or all of the contact, as that may be only 11 Å thick", "the search is short and can miss the lowest arrangement, and the barriers have no image lowering or band bending", "the k-mesh is shifted to leave out the zone's centre, so states at a band's very edge aren't sampled; a negative barrier means that the Fermi level lies in the band, and its size is rough", "VASP supplied the band edges' small steps from the k-mesh to the true extrema, and the spin–orbit shift", "the search could add or remove outer atoms, so the element that meets the contact needn't be the one that usually ends this face"], "electron_barrier_eV": 1.05, "hole_barrier_eV": 2.08, "hse06_band_gap_eV": 3.14, "interface_energy_J_per_m2": 1.43, "interface_energy_with_no_reservoir_J_per_m2": 1.92, "values_are": "means over the cells", "cells_without_a_result": 0, "barrier_standard_error_eV": 0.27, "barrier_standard_error_is": "from the 0.27 eV by which such a contact's cells usually scatter", "chemical_potentials_against_the_elements_eV": {"Si": -0.36, "C": -0.36, "Nb": -0.16, "Ga": -0.47}, "cells": [{"contact_face": "(210)", "contact_strains_percent": [6.6, 3.2], "area_angstrom2": 65.5, "formula": "C64Ga11Nb36Si74", "electron_barrier_eV": 1.05, "hole_barrier_eV": 2.08, "interface_energy_J_per_m2": 1.43, "rough_electron_barrier_at_the_opposite_face_eV": 1.39, "k_mesh": [6, 2, 1], "largest_force_eV_per_angstrom": 0.127, "relaxation_settled": true, "thickest_mixed_layer_angstrom": 0.7, "contact_atoms": 47, "contact_atoms_over_3.6_angstrom_from_the_semiconductors": 27, "structure_from_the_learned_potential": {"lattice_angstrom": [[0.0, 5.327, 0.0], [-12.303, 0.0, 0.0], [-4.841, -1.727, 35.615]], "species": ["Nb", "Nb", "Nb", "Nb", "Nb", "Ga", "Nb", "Ga", "Ga", "Nb", "Nb", "Nb", "Nb", "Nb", "Nb", "Si", "Si", "Si", "Si", "Si", "Si", "Si", "Si", "Si", "C", "C", "C", "C", "C", "C", "C", "C", "Si", "Si", "Si", "Si", "Si", "Si", "Si", "Si", "C", "C", "C", "C", "C", "C", "C", "C", "Si", "Si", "Si", "Si", "Si", "Si", "Si", "Si", "C", "C", "C", "C", "C", "C", "C", "C", "Si", "Si", "Si", "Si", "Si", "Si", "Si", "Si", "C", "C", "C", "C", "C", "C", "C", "C", "Si", "Si", "Si", "Si", "Si", "Si", "Si", "Si", "C", "C", "C", "C", "C", "C", "C", "C", "Si", "Si", "Si", "Si", "Si", "Si", "Si", "Si", "C", "C", "C", "C", "C", "C", "C", "C", "Si", "Si", "Si", "Si", "Si", "Si", "Si", "Si", "C", "C", "C", "C", "C", "C", "C", "C", "Si", "Si", "Si", "Si", "Si", "Si", "Si", "Si", "C", "C", "C", "C", "C", "C", "C", "C", "Si", "Si", "Si", "Si", "Si", "Si", "Si", "Si", "Nb", "Nb", "Nb", "Nb", "Nb", "Ga", "Si", "Nb", "Ga", "Nb", "Ga", "Nb", "Nb", "Nb", "Nb", "Nb", "Ga", "Nb", "Ga", "Nb", "Nb", "Nb", "Nb", "Nb", "Ga", "Nb", "Ga", "Nb", "Nb", "Nb", "Nb", "Nb", "Ga"], "cartesian_positions_angstrom": [[-1.506, 3.926, -14.6], [-6.299, 5.137, -14.078], [-6.355, 2.517, -14.048], [-9.531, 1.173, -14.026], [-3.269, 1.249, -14.027], [-0.237, 1.258, -14.102], [-11.309, 3.886, -13.622], [-3.878, 3.926, -12.979], [-7.627, 1.047, -12.103], [-8.959, 3.684, -12.001], [-1.389, -0.003, -11.892], [-1.52, 2.645, -11.844], [-4.661, 1.198, -11.688], [-10.904, 1.17, -11.655], [-6.237, 3.723, -11.403], [-11.597, 3.767, -11.134], [-2.941, 1.561, -9.81], [-0.247, 1.582, -9.806], [-9.002, 1.711, -9.771], [-6.354, 1.622, -9.741], [-4.4, 4.544, -9.759], [-10.198, 4.866, -9.692], [-2.0, 4.24, -9.705], [-7.802, 4.723, -9.676], [-0.027, 1.743, -7.928], [-10.716, 4.482, -7.898], [-3.072, 1.735, -7.898], [-9.214, 1.824, -7.855], [-1.562, 4.388, -7.872], [-6.166, 1.761, -7.854], [-4.62, 4.437, -7.861], [-7.689, 4.466, -7.808], [-12.291, 3.548, -7.329], [-6.152, 3.556, -7.261], [-10.76, 0.921, -7.254], [-4.62, 0.873, -7.248], [-3.096, 3.515, -7.234], [-1.551, 0.85, -7.244], [-9.214, 3.576, -7.212], [-7.694, 0.908, -7.178], [-12.292, 3.55, -5.404], [-1.536, 0.877, -5.359], [-9.228, 3.558, -5.334], [-10.768, 0.898, -5.362], [-6.151, 3.551, -5.356], [-7.693, 0.896, -5.315], [-3.079, 3.535, -5.349], [-4.613, 0.886, -5.353], [-10.769, 4.444, -4.729], [-12.304, 1.779, -4.732], [-7.685, 4.44, -4.713], [-9.232, 1.784, -4.71], [-4.615, 4.435, -4.723], [-6.147, 1.78, -4.716], [-1.533, 4.426, -4.733], [-3.077, 1.766, -4.718], [-10.765, 4.44, -2.836], [-12.303, 1.776, -2.836], [-7.69, 4.44, -2.836], [-9.227, 1.776, -2.836], [-4.614, 4.44, -2.836], [-6.152, 1.776, -2.836], [-1.538, 4.44, -2.836], [-3.076, 1.776, -2.836], [-9.227, 5.327, -2.205], [-10.765, 2.664, -2.205], [-6.152, 5.327, -2.205], [-7.69, 2.664, -2.205], [-3.076, 5.327, -2.205], [-4.614, 2.664, -2.205], [0.0, 0.0, -2.205], [-1.538, 2.664, -2.205], [-9.227, 5.327, -0.312], [-10.765, 2.664, -0.312], [-6.152, 5.327, -0.312], [-7.69, 2.664, -0.312], [-3.076, 5.327, -0.312], [-4.614, 2.664, -0.312], [0.0, 0.0, -0.312], [-1.538, 2.664, -0.312], [-10.765, 4.44, 0.312], [-12.303, 1.776, 0.312], [-7.69, 4.44, 0.312], [-9.227, 1.776, 0.312], [-4.614, 4.44, 0.312], [-6.152, 1.776, 0.312], [-1.538, 4.44, 0.312], [-3.076, 1.776, 0.312], [-10.765, 4.44, 2.199], [-12.303, 1.776, 2.199], [-7.69, 4.44, 2.199], [-9.227, 1.776, 2.199], [-4.614, 4.44, 2.199], [-6.152, 1.776, 2.199], [-1.538, 4.44, 2.199], [-3.076, 1.776, 2.199], [-12.303, 3.552, 2.83], [-1.538, 0.888, 2.83], [-9.227, 3.552, 2.83], [-10.765, 0.888, 2.83], [-6.152, 3.552, 2.83], [-7.69, 0.888, 2.83], [-3.076, 3.552, 2.83], [-4.614, 0.888, 2.83], [-12.303, 3.555, 4.725], [-1.54, 0.886, 4.727], [-9.221, 3.553, 4.73], [-10.762, 0.893, 4.724], [-6.153, 3.554, 4.737], [-7.686, 0.888, 4.732], [-3.079, 3.55, 4.732], [-4.616, 0.891, 4.735], [-10.759, 4.444, 5.334], [-12.305, 1.778, 5.334], [-7.688, 4.443, 5.358], [-9.221, 1.776, 5.345], [-4.616, 4.443, 5.351], [-6.154, 1.779, 5.355], [-1.542, 4.436, 5.345], [-3.076, 1.773, 5.351], [-12.303, 1.772, 7.22], [-10.755, 4.444, 7.22], [-1.541, 4.424, 7.243], [-3.074, 1.766, 7.254], [-9.218, 1.779, 7.243], [-4.616, 4.448, 7.253], [-6.158, 1.788, 7.261], [-7.69, 4.455, 7.272], [-10.765, 2.666, 7.823], [-12.296, 5.32, 7.832], [-4.609, 2.671, 7.866], [-1.53, 2.645, 7.873], [-3.073, 5.315, 7.878], [-6.145, 0.017, 7.886], [-9.24, 0.012, 7.883], [-7.699, 2.68, 7.891], [-12.282, 5.304, 9.708], [-10.766, 2.665, 9.696], [-4.602, 2.674, 9.758], [-1.518, 2.617, 9.776], [-3.073, 5.296, 9.791], [-7.71, 2.709, 9.808], [-9.253, 0.031, 9.804], [-6.136, 0.04, 9.816], [-1.488, 4.419, 10.35], [-12.231, 1.726, 10.363], [-6.138, 1.846, 10.384], [-3.096, 1.744, 10.406], [-7.693, 4.521, 10.39], [-10.801, 4.392, 10.401], [-4.613, 4.425, 10.44], [-9.287, 1.815, 10.427], [-1.474, 2.524, 12.242], [-7.742, 2.854, 12.344], [-2.958, 5.132, 12.401], [-9.332, 5.254, 12.406], [-6.145, 0.455, 12.572], [-0.074, 5.044, 12.778], [-5.307, 3.371, 12.899], [-11.108, 2.377, 12.988], [-3.615, 2.027, 13.969], [-8.84, 1.946, 14.53], [-7.568, 4.663, 14.794], [-4.292, 4.792, 14.86], [-10.587, 4.789, 14.831], [-1.282, 3.564, 14.916], [-1.335, 0.907, 14.933], [-6.223, 2.047, 15.206], [-11.251, 2.18, 15.964], [-3.819, 2.15, 16.649], [-2.568, 4.823, 17.12], [-8.764, 3.45, 17.086], [-11.799, 4.837, 17.114], [-8.748, 0.798, 17.074], [-5.65, 4.787, 17.032], [-1.32, 2.157, 17.615], [-6.283, 2.122, 18.131], [-11.228, 2.128, 18.867], [-9.944, 4.793, 19.332], [-3.812, 3.455, 19.321], [-6.935, 4.8, 19.271], [-3.812, 0.823, 19.326], [-0.757, 4.783, 19.369], [-8.735, 2.132, 19.806], [-1.365, 2.106, 20.551]]}, "structure_relaxed_in_r2scan": {"lattice_angstrom": [[0.0, 5.327, 0.0], [-12.303, 0.0, 0.0], [-5.046, -1.681, 35.53]], "species": ["Nb", "Nb", "Nb", "Nb", "Nb", "Ga", "Nb", "Ga", "Ga", "Nb", "Nb", "Nb", "Nb", "Nb", "Nb", "Si", "Si", "Si", "Si", "Si", "Si", "Si", "Si", "Si", "C", "C", "C", "C", "C", "C", "C", "C", "Si", "Si", "Si", "Si", "Si", "Si", "Si", "Si", "C", "C", "C", "C", "C", "C", "C", "C", "Si", "Si", "Si", "Si", "Si", "Si", "Si", "Si", "C", "C", "C", "C", "C", "C", "C", "C", "Si", "Si", "Si", "Si", "Si", "Si", "Si", "Si", "C", "C", "C", "C", "C", "C", "C", "C", "Si", "Si", "Si", "Si", "Si", "Si", "Si", "Si", "C", "C", "C", "C", "C", "C", "C", "C", "Si", "Si", "Si", "Si", "Si", "Si", "Si", "Si", "C", "C", "C", "C", "C", "C", "C", "C", "Si", "Si", "Si", "Si", "Si", "Si", "Si", "Si", "C", "C", "C", "C", "C", "C", "C", "C", "Si", "Si", "Si", "Si", "Si", "Si", "Si", "Si", "C", "C", "C", "C", "C", "C", "C", "C", "Si", "Si", "Si", "Si", "Si", "Si", "Si", "Si", "Nb", "Nb", "Nb", "Nb", "Nb", "Ga", "Si", "Nb", "Ga", "Nb", "Ga", "Nb", "Nb", "Nb", "Nb", "Nb", "Ga", "Nb", "Ga", "Nb", "Nb", "Nb", "Nb", "Nb", "Ga", "Nb", "Ga", "Nb", "Nb", "Nb", "Nb", "Nb", "Ga"], "cartesian_positions_angstrom": [[-1.379, 3.796, -14.568], [-6.136, 5.007, -14.1], [-6.243, 2.376, -14.001], [-9.51, 1.051, -14.02], [-3.207, 1.106, -13.973], [-0.146, 1.133, -14.089], [-11.199, 3.735, -13.608], [-3.789, 3.78, -12.986], [-7.568, 0.836, -12.108], [-8.923, 3.492, -11.919], [-1.361, -0.188, -11.934], [-1.511, 2.485, -11.833], [-4.604, 0.978, -11.641], [-10.813, 1.004, -11.649], [-6.208, 3.602, -11.452], [-11.575, 3.581, -11.141], [-3.193, 2.048, -9.764], [-0.167, 1.54, -9.849], [-8.968, 1.588, -9.782], [-6.175, 1.759, -9.712], [-4.473, 4.434, -9.693], [-10.161, 4.737, -9.711], [-2.083, 4.208, -9.74], [-7.73, 4.62, -9.678], [-0.018, 1.735, -7.956], [-10.706, 4.45, -7.908], [-3.099, 1.786, -7.872], [-9.202, 1.797, -7.879], [-1.578, 4.413, -7.904], [-6.15, 1.771, -7.831], [-4.621, 4.449, -7.796], [-7.676, 4.45, -7.797], [-12.305, 3.546, -7.362], [-6.146, 3.559, -7.221], [-10.757, 0.9, -7.28], [-4.613, 0.887, -7.22], [-3.089, 3.542, -7.188], [-1.566, 0.876, -7.285], [-9.205, 3.551, -7.22], [-7.684, 0.897, -7.196], [-12.297, 3.549, -5.413], [-1.534, 0.883, -5.372], [-9.225, 3.548, -5.334], [-10.764, 0.89, -5.372], [-6.148, 3.549, -5.327], [-7.691, 0.891, -5.319], [-3.075, 3.547, -5.314], [-4.614, 0.891, -5.329], [-10.77, 4.437, -4.743], [-12.301, 1.779, -4.749], [-7.687, 4.438, -4.716], [-9.232, 1.776, -4.719], [-4.613, 4.442, -4.714], [-6.15, 1.778, -4.711], [-1.528, 4.438, -4.74], [-3.072, 1.768, -4.722], [-10.765, 4.44, -2.836], [-12.303, 1.776, -2.836], [-7.69, 4.44, -2.836], [-9.227, 1.776, -2.836], [-4.614, 4.44, -2.836], [-6.152, 1.776, -2.836], [-1.538, 4.44, -2.836], [-3.076, 1.776, -2.836], [-9.227, 5.327, -2.205], [-10.765, 2.664, -2.205], [-6.152, 5.327, -2.205], [-7.69, 2.664, -2.205], [-3.076, 5.327, -2.205], [-4.614, 2.664, -2.205], [0.0, 0.0, -2.205], [-1.538, 2.664, -2.205], [-9.227, 5.327, -0.312], [-10.765, 2.664, -0.312], [-6.152, 5.327, -0.312], [-7.69, 2.664, -0.312], [-3.076, 5.327, -0.312], [-4.614, 2.664, -0.312], [0.0, 0.0, -0.312], [-1.538, 2.664, -0.312], [-10.765, 4.44, 0.312], [-12.303, 1.776, 0.312], [-7.69, 4.44, 0.312], [-9.227, 1.776, 0.312], [-4.614, 4.44, 0.312], [-6.152, 1.776, 0.312], [-1.538, 4.44, 0.312], [-3.076, 1.776, 0.312], [-10.765, 4.44, 2.199], [-12.303, 1.776, 2.199], [-7.69, 4.44, 2.199], [-9.227, 1.776, 2.199], [-4.614, 4.44, 2.199], [-6.152, 1.776, 2.199], [-1.538, 4.44, 2.199], [-3.076, 1.776, 2.199], [-12.303, 3.552, 2.83], [-1.538, 0.888, 2.83], [-9.227, 3.552, 2.83], [-10.765, 0.888, 2.83], [-6.152, 3.552, 2.83], [-7.69, 0.888, 2.83], [-3.076, 3.552, 2.83], [-4.614, 0.888, 2.83], [-12.302, 3.553, 4.721], [-1.544, 0.885, 4.726], [-9.22, 3.549, 4.724], [-10.764, 0.892, 4.72], [-6.156, 3.551, 4.731], [-7.685, 0.889, 4.725], [-3.079, 3.551, 4.728], [-4.613, 0.886, 4.732], [-10.758, 4.442, 5.334], [-12.308, 1.776, 5.337], [-7.691, 4.444, 5.358], [-9.221, 1.773, 5.346], [-4.617, 4.438, 5.353], [-6.152, 1.777, 5.357], [-1.54, 4.434, 5.35], [-3.076, 1.775, 5.358], [-12.311, 1.772, 7.217], [-10.751, 4.439, 7.21], [-1.54, 4.431, 7.244], [-3.068, 1.766, 7.259], [-9.222, 1.78, 7.236], [-4.616, 4.441, 7.246], [-6.159, 1.784, 7.254], [-7.698, 4.446, 7.261], [-10.769, 2.663, 7.828], [-12.287, 5.319, 7.835], [-4.611, 2.664, 7.874], [-1.528, 2.652, 7.892], [-3.077, 5.313, 7.884], [-6.151, 0.008, 7.872], [-9.241, 0.014, 7.886], [-7.701, 2.675, 7.897], [-12.273, 5.306, 9.698], [-10.763, 2.667, 9.688], [-4.616, 2.672, 9.758], [-1.51, 2.622, 9.803], [-3.074, 5.298, 9.792], [-7.701, 2.712, 9.808], [-9.254, 0.035, 9.794], [-6.135, 0.027, 9.777], [-1.479, 4.439, 10.359], [-12.209, 1.72, 10.393], [-6.139, 1.817, 10.398], [-3.113, 1.75, 10.432], [-7.689, 4.531, 10.405], [-10.796, 4.386, 10.418], [-4.627, 4.424, 10.451], [-9.291, 1.82, 10.446], [-1.489, 2.566, 12.25], [-7.714, 2.832, 12.348], [-2.939, 5.121, 12.403], [-9.33, 5.266, 12.408], [-6.153, 0.455, 12.702], [-0.017, 5.069, 12.791], [-5.275, 3.406, 12.929], [-11.108, 2.368, 13.017], [-3.578, 2.03, 13.984], [-8.808, 1.91, 14.548], [-7.601, 4.624, 14.809], [-4.18, 4.774, 14.849], [-10.527, 4.73, 14.809], [-1.211, 3.562, 14.89], [-1.308, 0.886, 14.934], [-6.205, 2.054, 15.209], [-11.228, 2.119, 15.962], [-3.828, 2.076, 16.653], [-2.543, 4.769, 17.12], [-8.725, 3.392, 17.062], [-11.853, 4.794, 17.091], [-8.732, 0.749, 17.07], [-5.648, 4.746, 17.017], [-1.354, 2.103, 17.605], [-6.299, 2.066, 18.134], [-11.28, 2.07, 18.848], [-9.997, 4.747, 19.276], [-3.886, 3.383, 19.249], [-6.997, 4.728, 19.216], [-3.873, 0.748, 19.302], [-0.8, 4.733, 19.359], [-8.787, 2.088, 19.712], [-1.462, 2.041, 20.481]]}}], "notes_on_the_results": {"notes": ["the search could add or remove atoms at the chemical potentials given, as if from a reservoir, and the interface energy includes what that gained; had the two crystals been their only source, with pure elements left over, the same cells would give 1.92 J/m², or less if those elements reacted in turn"]}, "run_times": ["structure search with the learned potential PET-MAD (185 atoms): 1,152 s on 16 vCPUs (AMD EPYC).", "r²SCAN relaxation in our DFT code (185 atoms): 422 s on 16 vCPUs (AMD EPYC).", "r²SCAN single point in our DFT code (185 atoms): 742 s on 16 vCPUs (Intel Xeon)."]}